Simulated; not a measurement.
{"formula": "RbCdInBr6", "space_group": "P312", "property": "refractive index and optical absorption", "method": {"name": "r²SCAN+rVV10 by independent particles, moved to HSE06's gap, without excitons, local fields, phonons or spin–orbit coupling", "program": "dft", "known_error": "In our tests on 54 crystals with direct gaps over 1.2 eV, it missed the refractive index measured below the gap by 3% on average, while Abbe numbers were about a quarter too high, and absorption near the edge was often only half the measured."}, "notes": ["The onsets share the error of HSE06's gap. In our tests on 31 oxides and halides of Zn, Cd, Ga, In, Ge, Sn or Sb, HSE06's gap was nearly always narrower than the measured one, by 0.55 eV on average.", "The remaining notes are on the crystal's structure and ground state.", "The gap of a halide in r²SCAN+rVV10 is typically 25 to 35% too narrow, by our tests."], "caution": "Some of these results are doubtful; see the notes after them.", "values": {"refractive_index_at_long_wavelengths": 1.82, "electronic_permittivity": 3.3, "refractive_index_at_589_nm": 1.86, "refractive_index_at_589_nm_by_polarisation": {"across c": 1.87, "along c": 1.85}, "birefringence_at_long_wavelengths": 0.019, "birefringence_at_589_nm": 0.024, "abbe_number": 25, "onset_of_direct_absorption_at_1_per_μm_eV": 4.1, "onset_above_band_gap_eV": 0.21, "onset_of_direct_absorption_at_10_per_μm_eV": 4.55, "direct_absorption_at_589_nm_per_μm": 0, "efficiency_of_an_ideal_solar_cell_0.5_μm_thick_by_direct_absorption_percent": 0.0}, "structure": {"cell": {"a": 7.034, "c": 7.438}, "sites": [["Rb", "1a", 0, 0, 0], ["Cd", "1d", "1/3", "2/3", 0.5], ["In", "1f", "2/3", "1/3", 0.5], ["Br", "6l", 0.373, 0.0087, 0.7116]], "relaxed_in": "r²SCAN+rVV10", "starting_structure": "a calculated one from the Alexandria database"}, "ground_state": {"method": "r²SCAN+rVV10", "program": "dft", "energy_above_hull_meV_per_atom": 29, "magnetic_order": "none"}, "notes_on_the_results": {"notes": ["Every transition is moved up by 0.66 eV, which makes the least direct gap 3.91 eV, as in HSE06. The band gap in HSE06 is 3.89 eV, and without phonons nothing is absorbed between the two.", "The transition across r²SCAN+rVV10's least direct gap, at Γ, is weak: its Kane energy 2|p|²/m is 0.34 eV, as a mean over polarisations (0.51 across c and 0.00 along c). That is summed over the 2 transitions within about 0.03 eV of the lowest. The first transition at that point whose mean Kane energy is 1 eV or more lies 0.19 eV higher.", "Some polarisation reaches 1 per μm at 4.05 eV, and at 4.28 eV all of them do, a spread of 0.24 eV. By axis, it is first reached at 4.05 eV across c and 4.28 eV along c.", "Up to 11 eV, the mean ε₂, smoothed by 0.1 eV, has peaks of 1.4 at 4.7 eV, 2.1 at 5.9 eV, 4.4 at 6.6 eV and 5.0 at 7.8 eV.", "Spin–orbit coupling, which is left out, narrows the least direct gap by 0.15 eV, and may move the onsets by as much."]}, "run_times": {"this_property": ["HSE06 single point with band energies (9 atoms, 3×3×3 k-mesh, bands at 5 k-points): 67 s on 16 vCPUs (Intel Xeon).", "r²SCAN+rVV10 single point with independent-particle optics (9 atoms, 4×4×4 k-mesh, 97 bands, k·p interpolation between the k-points): 59 s on 4 vCPUs (Intel Xeon).", "r²SCAN+rVV10 single point with independent-particle optics (9 atoms, 4×4×4 k-mesh, 1 k-point for the optics, 23 empty bands): 38 s on 4 vCPUs (Intel Xeon).", "Together these used 24 vCPU-minutes."]}}